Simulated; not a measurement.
{"material": "amorphous C₈₅H₁₅ at 3.318 g/cm³", "family": "covalent amorphous films", "design": {"base": "C", "second": "H", "second_percent": 15, "third": null, "third_percent": 0, "fourth": null, "fourth_percent": 0, "packing": 105}, "nominal_atomic_percent": {"C": 85.0, "H": 15.0}, "method": "Learned potentials (NEPs) cooled 6 melts of about 111 atoms (starting temperature 4000 K) at 35 to 560 K/ps, at the design's density. Of several coolings of each, the amorphous one of lowest energy was annealed by the learned potential PET-MAD. The amorphous ones were 6 from NEP89. r²SCAN+rVV10 then relaxed each glass's atoms at 0 K. Springs hindered gas molecules from forming while it was hot, and where there is Si they also hinder any O from bonding to C or H. The density is an input. So fast a quench leaves far more dangling bonds than a real film has, and the composition may really crystallise or unmix. VASP then calculated the cells in r²SCAN+rVV10 at one k-point, without spin. A cell counts as relaxed if no force is over 0.15 eV/Å. A learned potential proposes how the ions follow a strain or a field, and directions in which it slides are pinned. That can leave one cell's modulus a fifth too high. The moduli are Voigt's averages, an upper bound. Neighbours are counted within 0.4 Å of the sum of their covalent radii but not across four-membered rings, and their means are over the atoms other than hydrogen. The mean bond length averages each kind of bond's median, and leaves out bonds to hydrogen. The formation energy is from the elements' crystals and molecules, whose runs had their own cutoff and k-meshes, with no correction. The electrons' responses are plain r²SCAN's. The spectrum is of independent electrons on a finer mesh, with the empty bands raised by HSE06's shift. The index is at 633 nm, from ε∞ in a finite field, with that spectrum's dispersion. A defect's absorption can pull a cell's index below √ε∞.", "check_against_measurements": {"summary": "Against measurements on deposited films, at their measured densities, this method's mean error, and its root-mean-square error in a change, were: Young's modulus 15% high and 31% (9 cases, and 4 with no value); index 31% high and 76% (10 cases, and 7 with no value); dielectric constant κ 4% low and 23% (13 cases, and 1 with no value). Over amorphous materials of all sorts, they were 1% high and 2% for 50 bond lengths, and 1% high and 13% for 53 coordination numbers. The index did no better than predicting no change. No formation energy or thermal conductivity was compared.", "properties": {"Young's modulus": {"bar": "missed, with an error in a change of 31%, against a bar of 22% and 143% for predicting no change", "least_change_taken_as_resolved": "37%"}, "dielectric constant κ": {"bar": "missed, with an error in a change of 23%, against a bar of 15% and 40% for predicting no change", "least_change_taken_as_resolved": "27%"}, "mean bond length": {"bar": "missed, with an error in a change of 2.7% among films, against a bar of 2% and 22% for predicting no change", "least_change_taken_as_resolved": "4%"}, "mean coordination number": {"bar": "missed, with an error in a change of 13% (15% among films), against a bar of 10% and 69% for predicting no change", "least_change_taken_as_resolved": "17%"}}, "failed": {"refractive index": "an error in a change of 76%, against a bar of 3.5% and 18% for predicting no change"}}, "density_g_per_cm3": {"mean": 3.318, "standard_error": 0.0, "cells": 6}, "youngs_modulus_gpa": {"mean": 881.31, "standard_error": 14.181, "cells": 6}, "mean_coordination": {"mean": 3.898, "standard_error": 0.013, "cells": 6}, "mean_bond_length_angstrom": {"mean": 1.503, "standard_error": 0.002, "cells": 6}, "formation_energy_ev_per_atom": {"mean": 0.56, "standard_error": 0.016, "cells": 6}, "pressure_gpa": {"mean": 40.965, "standard_error": 1.109, "cells": 6}, "reuss_lower_bound_on_youngs_modulus_gpa": 873.761, "neighbours": {"C": {"C": {"number": 3.718, "median_distance_angstrom": 1.503}, "H": {"number": 0.18, "median_distance_angstrom": 1.069}}, "H": {"C": {"number": 1.02, "median_distance_angstrom": 1.069}}}, "notes_on_the_results": {"remarks": ["Cell 1 gave no response to a field. Its gap in r²SCAN is under 0.25 eV, which is too narrow for a finite field.", "Cell 2 gave no response to a field. Its ε∞ was very uneven or far too large, as a level in the gap can make it, and is left out.", "Cell 3 gave no response to a field. Its gap in r²SCAN is under 0.25 eV, which is too narrow for a finite field.", "Cell 4 gave no response to a field. Its ε∞ was very uneven or far too large, as a level in the gap can make it, and is left out.", "HSE06's highest filled and lowest empty levels at Γ, which may be a defect's, lie 0.67, 1.34, 0.51, 1.31 eV apart in the cells. It puts the six levels on each side of the gap 0.85 eV further apart, on average, than r²SCAN does."]}, "run_times": ["melt and quenches on learned NEPs in LAMMPS, and an anneal on PET-MAD-S 1.6, 6 runs (109 to 116 atoms): 6,655 to 15,010 s each on 4 vCPUs (AMD EPYC).", "r²SCAN+rVV10 relaxation in VASP, 6 runs (109 to 116 atoms): 469 to 1,051 s each on 16 vCPUs (AMD EPYC, Intel Xeon).", "r²SCAN response to a field in VASP, with no result, 2 runs: 48 s each on 16 vCPUs (AMD EPYC).", "r²SCAN+rVV10 elastic constants in VASP, 6 runs (109 to 116 atoms): 673 to 1,082 s each on 16 vCPUs (AMD EPYC).", "HSE06 levels in VASP, 4 runs (109 to 116 atoms): 59 to 105 s each on 16 vCPUs (AMD EPYC).", "r²SCAN optical spectrum in VASP, 4 runs (109 to 116 atoms): 212 to 325 s each on 16 vCPUs (AMD EPYC).", "r²SCAN response to a field in VASP, 2 runs (109 to 116 atoms): 594 to 765 s each on 16 vCPUs (AMD EPYC).", "r²SCAN+rVV10 force constants in VASP (116 atoms): 533 s on 16 vCPUs (AMD EPYC).", "r²SCAN+rVV10 force constants in VASP, with no result: 224 s on 16 vCPUs (Intel Xeon)."]}